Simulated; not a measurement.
{"formula": "MgGeSe3", "space_group": "P2_1/m", "property": "electric field gradients and quadrupole couplings", "method": {"name": "r²SCAN+rVV10", "program": "dft", "known_error": "In our tests on 74 crystals, 83 quadrupole couplings of various elements lay typically 10% from the measured ones, and within 25% four times in five, though small ones can be far off."}, "notes": ["The gradients are for atoms at rest. Vzz is the tensor's principal value of largest size. A coupling is the size of eQVzz/h, for the isotope's tabulated quadrupole moment Q (Stone, IAEA, INDC(NDS)-0833, 2021). A site's number counts its element's sites in the structure's order."], "caution": "The crystal's structure or ground state is in some doubt; see the notes after the results.", "structure": {"cell": {"a": 6.377, "b": 3.78, "c": 10.915, "beta": 99.06}, "sites": [["Mg", "2e", 0.0984, 0.25, 0.1711], ["Ge", "2e", 0.3198, 0.25, 0.7376], ["Se", "2e", 0.1869, 0.25, 0.9267], ["Se", "2e", 0.6673, 0.25, 0.7076], ["Se", "2e", 0.8654, 0.25, 0.3724]], "relaxed_in": "r²SCAN+rVV10", "starting_structure": "a calculated one from the Alexandria database"}, "values": {"sites": {"Mg": {"Vzz_1e21_V_per_m2": 1.73, "asymmetry": 0.1, "Vzz_axis": "towards a neighbouring Se", "isotope": "25Mg", "quadrupole_coupling_size_MHz": 8.32, "highest_NQR_line_MHz": 2.49}, "Ge": {"Vzz_1e21_V_per_m2": -6.86, "asymmetry": 0.23, "isotope": "73Ge", "quadrupole_coupling_size_MHz": 32.5, "highest_NQR_line_MHz": 5.39}, "Se1": {"Vzz_1e21_V_per_m2": 35.5, "asymmetry": 0.16}, "Se2": {"Vzz_1e21_V_per_m2": 40.6, "asymmetry": 0.01}, "Se3": {"Vzz_1e21_V_per_m2": -36.4, "asymmetry": 0.45}}}, "ground_state": {"method": "r²SCAN+rVV10", "program": "dft", "energy_above_hull_meV_per_atom": 92, "magnetic_order": "none"}, "notes_on_the_results": {"notes": ["The remaining notes are on the crystal's structure and ground state.", "At its size, the gap in r²SCAN+rVV10 is typically 20 to 40% too narrow, by our tests, and can be under half the real one."]}, "run_times": {"this_property": ["r²SCAN+rVV10 single point with electric field gradients (10 atoms, 150 k-points): 9 s on 16 vCPUs (AMD EPYC)."]}}